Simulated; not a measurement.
{"property": "hyperfine couplings of a paramagnetic defect, as ESR and ENDOR would see them", "host": "wurtzite GaN", "formula": "GaN", "defect": "a vacancy of Ga next to an interstitial H", "symbol": "v_Ga–H_i", "charge": 0, "spin_S": "1", "method": "Every coupling is calculated by DFT, and not measured, in the plane-wave PAW program VASP 6.6.1 (a patched build), with the tensors as in Szász, Hornos, Marsman and Gali (Phys. Rev. B 88, 075202). Each is under its method's name: the screened hybrid HSE06; DD-PBE0, an unscreened hybrid with a share of 1/ε∞ = 0.184 of exact exchange (with ε∞ from r²SCAN in our DFT code); the meta-GGA r²SCAN; or the GGA PBEsol. With less exact exchange a trapped carrier tends to spread further. The cell has 156 sites, on r²SCAN's lattice from our DFT code, with the Γ point alone, a cutoff of 405 eV and the PAW files Ga_d_GW, H and N. The starting structure and the spin came from an earlier search over sites, shapes and spins, in r²SCAN and HSE06 in our DFT code. HSE06 relaxed it at that spin, aiming at forces under 0.05 eV/Å. Each method was then made self-consistent at that one structure and spin, from HSE06's orbitals. To show the one k-point's error, which is probably smaller in the hybrids, PBEsol was also run on a 2×2×2 Monkhorst–Pack mesh. The contact term includes VASP's perturbative term for the core's polarisation at N, which VASP finds with a GGA's potential in every method. It leaves out the frozen core's polarisation at Ga. No zero-field splitting is given, since this method can't give one for spins on heavier atoms or on separate anions. The calculation is scalar-relativistic, with no spin–orbit coupling, and so has no g shift and no orbital term. It has no vibrations either. Nuclear spins, moments and abundances are from EasySpin's table, after Stone (IAEA INDC(NDS)-0658 and 0650).", "lab_check": "For nuclei other than transition-metal guests' own, the method passed its check against 73 measured couplings of 45 centres: HSE06's median error in a coupling's size was 7%, with 65 within 30%. DD-PBE0's was 7%, r²SCAN's 10% and PBEsol's 19%. HSE06's median error in 16 measured quadrupole couplings' sizes was 8%, and 58 of 71 centres had the point group of their source's model. Signs weren't checked, and many of the measured values were read from abstracts or from others' tables. Another 8 measured centres have no finished calculation.", "known_error": "In tests in HSE06 on a few centres, the largest coupling of the atom with the most spin changed by up to 7% in a cell twice as large (5 centres, in SiC, AlN, Si₃N₄ and HfO₂), by up to 3% with a higher cutoff and finer grids (9 centres), and by under 1% when relaxed further (10). In the first two of those tests, weaker couplings changed by up to 11% and 6%. All of those were at the Γ point. For five more centres in smaller cells of InGaZnO₄, In₂O₃ and ZnO, three of them at a mean-value point, the higher cutoff and finer grids changed none by over 4%. In narrower gaps the spin reaches further, and the errors are larger: for Se⁺ in Si, in PBEsol, 512 sites on a mesh changed the nearest Si's coupling by about 20%, and a weaker one by over a factor of two. Each PAW file was tested on a few small radicals or free ions, against all-electron X2C in PySCF in the same functional, with the coupling's operator by our own code. Each isotope below has VASP's error in a for the worst test with s-like spin, and for the worst with pure p or d spin, whose a comes from polarisation alone, where there was such a test. Those errors are percentages of the all-electron HSE06 value, and a positive one lies on the side away from zero. With p or d spin, much of r²SCAN's and PBEsol's difference from HSE06 in a is this error in the core's treatment, so b and the atoms' spins compare the functionals more fairly. The field gradients weren't tested in that way. Quadrupole couplings of B, Zn, Ga, Ge and In may be somewhat off. Searching 61 defects again, with three times the random moves, found a lower state at 7 of their 183 stable charges (4%).", "definitions": "Couplings are for H = S·A·I, with the state's whole spin S, and include the sign of the isotope's magnetic moment. The isotropic part a is the contact term. The axial part b is half of the dipolar principal value of largest size, so an axial tensor has a + 2b along its axis and a − b across it. At g = 2, 28.0 MHz splits a line by 1 mT. Vzz is the electric field gradient's principal value of largest size, and η is |Vxx − Vyy|/|Vzz|. In the methods other than HSE06, b and Vzz are from the principal values whose axes lie nearest to HSE06's. An atom's spin is the net spin, in electrons, of all the space that is nearer to it than to any other atom, so a vacancy's is shared among its neighbours. The parts by angular momentum are those within its PAW sphere, which misses much of a diffuse orbital and can take in some of a neighbour's. Places are in Å from the defect's middle. They and the axes are in the Cartesian frame of the primitive cell below. A small v is a vacancy.", "notes": ["Another state, with Sz = 0, was relaxed too, and in HSE06 lies 0.02 eV above this one. That one has opposed spins, and so is a mixture of spin states, whose own energies usually lie further apart."], "structure_in_HSE06": {"in_words": "One H lies between the sites, with 1 N at 1.03 Å. A 4-fold site of Ga is empty, 1.00 Å from the H.", "atoms_as_element_x_y_z_spin": ["H 0.42 -0.24 -0.13 0.01", "N 1.24 -0.71 -0.53 0.01", "N -0.42 0.24 2.12 0.12", "N -2.22 -0.79 -0.59 0.83", "N -0.42 2.32 -0.59 0.83", "Ga 1.18 -2.54 0.15 0.00", "Ga 2.79 0.25 0.15 0.00", "Ga 1.17 -0.68 -2.48 0.00"]}, "spin_on_all_atoms_by_element": {"HSE06": {"Ga": -0.03, "H": 0.01, "N": 2.02}, "DD-PBE0": {"Ga": -0.02, "H": 0.01, "N": 2.01}, "r²SCAN": {"Ga": -0.03, "H": 0.01, "N": 2.03}, "PBEsol": {"Ga": 0.01, "H": 0.01, "N": 1.98}, "PBEsol on the mesh": {"Ga": 0.02, "H": 0.01, "N": 1.97}}, "isotopes": {"¹H": {"I": "1/2", "γ/2π_MHz/T": 42.577, "natural_abundance_percent": 99.9885, "tests_on_radicals": {"with s-like spin": {"all_electron_a_in_HSE06_MHz": 1440, "VASP's_error_percent": {"HSE06": 0, "r²SCAN": 1, "PBEsol": 0}}}}, "¹⁴N": {"I": "1", "γ/2π_MHz/T": 3.078, "Q_barn": 0.02044, "natural_abundance_percent": 99.632, "tests_on_radicals": {"with s-like spin": {"all_electron_a_in_HSE06_MHz": 127, "VASP's_error_percent": {"HSE06": 2, "r²SCAN": 13, "PBEsol": 5}}, "with pure p spin": {"all_electron_a_in_HSE06_MHz": 26.2, "VASP's_error_percent": {"HSE06": 6, "r²SCAN": 67, "PBEsol": 22}}, "VASP's_error_in_b_in_HSE06_percent": 3}}, "⁶⁹Ga": {"I": "3/2", "γ/2π_MHz/T": 10.248, "Q_barn": 0.171, "natural_abundance_percent": 60.108, "tests_on_radicals": {"with s-like spin": {"all_electron_a_in_HSE06_MHz": 1783, "VASP's_error_percent": {"HSE06": -1, "r²SCAN": -3, "PBEsol": 0}}, "with pure p spin": {"all_electron_a_in_HSE06_MHz": -310, "VASP's_error_percent": {"HSE06": 22, "r²SCAN": 31, "PBEsol": 5}}, "VASP's_error_in_b_in_HSE06_percent": -2}}}, "about_the_shells": "No symmetry was imposed on the runs. The approximate point group has those of the crystal's operations that keep the nearby atoms within 0.07 Å (0.2 Å in a flexible network, if its bonds match), and the main spins and their couplings within 15%, in HSE06 or on a mesh if one was run. Spins and tensors are averaged over it, since the supercell and its k-point often have less symmetry than the defect. Where they split like nuclei by more than that, the group found is too low. A shell is the nuclei of one element that lie about as far from the defect's middle and whose principal values match within about 5% of the largest, by symmetry or by chance. Its values are their mean, and its place, neighbours and axis are those of one of them. Only the defect's own atoms, those with the most spin and the most strongly coupled are given, and none that lies nearly as close to the defect's image in the next cell. The values are for one frozen structure, whose spin can be gathered on fewer atoms than ESR finds. A real centre that hops or tunnels between like distortions shows their average, and one on another of the host's sites may differ.", "approximate_point_group": "Cs", "shells": [{"nucleus": "¹H", "count": 1, "role": "the defect's own", "place_Å": "0.42 -0.24 -0.13", "from_the_nearest_atom_with_the_most_spin_Å": 2.73, "neighbours": "1 N at 1.03 Å", "spin_on_each_atom": {"HSE06": 0.01, "DD-PBE0": 0.009, "r²SCAN": 0.007, "PBEsol": 0.009, "PBEsol on the mesh": 0.01}, "isotropic_a_MHz": {"HSE06": 0.56, "DD-PBE0": 0.54, "r²SCAN": 0.7, "PBEsol": 0.06, "PBEsol on the mesh": 0.15}, "axial_b_MHz": {"HSE06": -1.62, "DD-PBE0": -1.41, "r²SCAN": -1.23, "PBEsol": -0.71, "PBEsol on the mesh": -0.7}, "principal_values_in_HSE06_MHz": [3.46, -2.68, 0.91], "axis_of_b_in_HSE06": "-0.14 0.08 0.99"}, {"nucleus": "¹⁴N", "count": 2, "role": "the one with the most spin in HSE06", "place_Å": "-2.22 -0.79 -0.59", "neighbours": "3 Ga at 1.93 to 1.94 Å", "spin_on_each_atom": {"HSE06": 0.827, "DD-PBE0": 0.792, "r²SCAN": 0.766, "PBEsol": 0.627, "PBEsol on the mesh": 0.638}, "spin_in_its_sphere_in_HSE06": {"s": 0.023, "p": 0.53}, "isotropic_a_MHz": {"HSE06": 17.4, "DD-PBE0": 15.7, "r²SCAN": 28.3, "PBEsol": 11.0, "PBEsol on the mesh": 11.2}, "core's_part_of_a_in_HSE06_MHz": -19.2, "axial_b_MHz": {"HSE06": 18.8, "DD-PBE0": 18.2, "r²SCAN": 17.8, "PBEsol": 14.1, "PBEsol on the mesh": 14.4}, "principal_values_in_HSE06_MHz": [55.0, -1.58, -1.4], "axis_of_b_in_HSE06": "0.81 0.48 0.35", "quadrupole_coupling_eQVzz/h_MHz": {"HSE06": 4.21, "DD-PBE0": 3.95, "r²SCAN": 3.67, "PBEsol": 2.44, "PBEsol on the mesh": 2.56}, "η_in_HSE06": 0.04}, {"nucleus": "⁶⁹Ga", "count": 2, "place_Å": "1.22 3.01 0.16", "from_the_nearest_atom_with_the_most_spin_Å": 1.93, "neighbours": "4 N at 1.93 to 1.95 Å", "spin_on_each_atom": {"HSE06": -0.005, "DD-PBE0": -0.004, "r²SCAN": -0.006, "PBEsol": -0.001, "PBEsol on the mesh": -0.001}, "spin_in_its_sphere_in_HSE06": {"s": -0.006, "p": -0.011, "d": 0.009}, "isotropic_a_MHz": {"HSE06": -50.8, "DD-PBE0": -48.5, "r²SCAN": -51.4, "PBEsol": -41.1, "PBEsol on the mesh": -39.7}, "axial_b_MHz": {"HSE06": -0.38, "DD-PBE0": -0.49, "r²SCAN": -0.34, "PBEsol": -0.9, "PBEsol on the mesh": -0.85}, "principal_values_in_HSE06_MHz": [-51.6, -50.7, -50.2], "axis_of_b_in_HSE06": "-0.46 0.34 0.82", "quadrupole_coupling_eQVzz/h_MHz": {"HSE06": 11.4, "DD-PBE0": 11.1, "r²SCAN": 10.6, "PBEsol": 10.2, "PBEsol on the mesh": 10.1}, "η_in_HSE06": 0.16}, {"nucleus": "⁶⁹Ga", "count": 2, "place_Å": "-3.64 0.27 0.16", "from_the_nearest_atom_with_the_most_spin_Å": 1.93, "neighbours": "4 N at 1.93 to 1.95 Å", "spin_on_each_atom": {"HSE06": -0.006, "DD-PBE0": -0.005, "r²SCAN": -0.007, "PBEsol": -0.002, "PBEsol on the mesh": -0.003}, "spin_in_its_sphere_in_HSE06": {"s": -0.006, "p": -0.011, "d": 0.009}, "isotropic_a_MHz": {"HSE06": -50.4, "DD-PBE0": -48.0, "r²SCAN": -50.6, "PBEsol": -40.4, "PBEsol on the mesh": -40.1}, "axial_b_MHz": {"HSE06": 0.4, "DD-PBE0": 0.41, "r²SCAN": 0.58, "PBEsol": 0.86, "PBEsol on the mesh": 0.82}, "principal_values_in_HSE06_MHz": [-51.1, -50.6, -49.6], "axis_of_b_in_HSE06": "0.57 0.71 0.41", "quadrupole_coupling_eQVzz/h_MHz": {"HSE06": 11.1, "DD-PBE0": 10.9, "r²SCAN": 10.5, "PBEsol": 10.2, "PBEsol on the mesh": 10.2}, "η_in_HSE06": 0.2}, {"nucleus": "⁶⁹Ga", "count": 2, "place_Å": "-2.01 -0.68 -2.51", "from_the_nearest_atom_with_the_most_spin_Å": 1.94, "neighbours": "4 N at 1.93 to 1.94 Å", "spin_on_each_atom": {"HSE06": -0.001, "DD-PBE0": -0.001, "r²SCAN": -0.003, "PBEsol": 0.002, "PBEsol on the mesh": 0.002}, "spin_in_its_sphere_in_HSE06": {"s": -0.005, "p": -0.009, "d": 0.01}, "isotropic_a_MHz": {"HSE06": -48.0, "DD-PBE0": -45.9, "r²SCAN": -49.5, "PBEsol": -38.9, "PBEsol on the mesh": -38.9}, "axial_b_MHz": {"HSE06": 1.86, "DD-PBE0": 1.84, "r²SCAN": 1.72, "PBEsol": 1.78, "PBEsol on the mesh": 1.77}, "principal_values_in_HSE06_MHz": [-50.5, -49.2, -44.3], "axis_of_b_in_HSE06": "-0.65 -0.38 0.66", "quadrupole_coupling_eQVzz/h_MHz": {"HSE06": 9.99, "DD-PBE0": 9.51, "r²SCAN": 8.77, "PBEsol": 7.28, "PBEsol on the mesh": 7.4}, "η_in_HSE06": 0.24}, {"nucleus": "¹⁴N", "count": 1, "place_Å": "-0.42 0.24 2.12", "from_the_nearest_atom_with_the_most_spin_Å": 3.41, "neighbours": "3 Ga at 1.88 to 1.89 Å", "spin_on_each_atom": {"HSE06": 0.121, "DD-PBE0": 0.156, "r²SCAN": 0.186, "PBEsol": 0.26, "PBEsol on the mesh": 0.268}, "spin_in_its_sphere_in_HSE06": {"s": 0.007, "p": 0.086}, "isotropic_a_MHz": {"HSE06": 8.58, "DD-PBE0": 9.4, "r²SCAN": 12.5, "PBEsol": 11.0, "PBEsol on the mesh": 11.7}, "core's_part_of_a_in_HSE06_MHz": -3.05, "axial_b_MHz": {"HSE06": 2.87, "DD-PBE0": 3.66, "r²SCAN": 4.32, "PBEsol": 5.71, "PBEsol on the mesh": 5.94}, "principal_values_in_HSE06_MHz": [14.3, 5.96, 5.44], "axis_of_b_in_HSE06": "0.14 -0.08 0.99", "quadrupole_coupling_eQVzz/h_MHz": {"PBEsol": -0.32, "PBEsol on the mesh": 0.37}, "η_in_HSE06": 0.04}, {"nucleus": "⁶⁹Ga", "count": 1, "place_Å": "1.14 -0.66 2.70", "from_the_nearest_atom_with_the_most_spin_Å": 4.7, "neighbours": "4 N at 1.89 to 1.98 Å", "spin_on_each_atom": {"HSE06": 0.001, "DD-PBE0": 0.002, "r²SCAN": 0.002, "PBEsol": 0.004, "PBEsol on the mesh": 0.004}, "spin_in_its_sphere_in_HSE06": {"s": -0.001, "d": 0.002}, "isotropic_a_MHz": {"HSE06": -8.97, "DD-PBE0": -10.6, "r²SCAN": -15.4, "PBEsol": -15.7, "PBEsol on the mesh": -15.2}, "axial_b_MHz": {"HSE06": 0.82, "DD-PBE0": 1.02, "r²SCAN": 1.1, "PBEsol": 1.49, "PBEsol on the mesh": 1.53}, "principal_values_in_HSE06_MHz": [-9.92, -9.67, -7.33], "axis_of_b_in_HSE06": "0.86 -0.50 0.05", "quadrupole_coupling_eQVzz/h_MHz": {"HSE06": -20.6, "DD-PBE0": -19.7, "r²SCAN": -18.8, "PBEsol": -17.0, "PBEsol on the mesh": -16.8}, "η_in_HSE06": 0.13}, {"nucleus": "⁶⁹Ga", "count": 2, "place_Å": "-1.98 -0.65 2.69", "from_the_nearest_atom_with_the_most_spin_Å": 3.29, "neighbours": "4 N at 1.88 to 1.99 Å", "spin_on_each_atom": {"HSE06": -0.002, "DD-PBE0": -0.002, "r²SCAN": -0.002, "PBEsol": 0.0, "PBEsol on the mesh": 0.001}, "spin_in_its_sphere_in_HSE06": {"s": -0.001, "p": -0.001, "d": 0.001}, "isotropic_a_MHz": {"HSE06": -9.15, "DD-PBE0": -10.9, "r²SCAN": -15.5, "PBEsol": -17.5, "PBEsol on the mesh": -17.0}, "axial_b_MHz": {"HSE06": -0.23, "DD-PBE0": -0.31, "r²SCAN": -0.34, "PBEsol": -0.7, "PBEsol on the mesh": -0.72}, "principal_values_in_HSE06_MHz": [-9.62, -9.12, -8.7], "quadrupole_coupling_eQVzz/h_MHz": {"HSE06": -22.2, "DD-PBE0": -21.4, "r²SCAN": -20.5, "PBEsol": -18.9, "PBEsol on the mesh": -18.7}, "η_in_HSE06": 0.17}], "agreement_between_methods": {"about": "Each is against HSE06. The overlap is 1 − Σ|s − s′|/Σ(|s| + |s′|) over all atoms, and is 1 where their spins are the same. The counts and the mean are over the shells above that have a principal value of 5 MHz or more in HSE06, and the mean is of the changes' sizes, in the principal value whose axis lies nearest to that of HSE06's largest.", "DD-PBE0": {"overlap_of_the_atoms'_spins": 0.97, "shells_with_the_same_sign_of_a": "7 of 7", "same_strongest_shell": true, "mean_change_in_the_largest_principal_value_percent": 11}, "r²SCAN": {"overlap_of_the_atoms'_spins": 0.94, "shells_with_the_same_sign_of_a": "7 of 7", "same_strongest_shell": true, "mean_change_in_the_largest_principal_value_percent": 29}, "PBEsol": {"overlap_of_the_atoms'_spins": 0.81, "shells_with_the_same_sign_of_a": "7 of 7", "same_strongest_shell": false, "mean_change_in_the_largest_principal_value_percent": 45}}, "host_crystal": {"space_group": "P6_3mc", "primitive_cell_Å": ["3.1839 0.0000 0.0000", "-1.5920 2.7574 0.0000", "0.0000 0.0000 5.1846"], "supercell_matrix": [[3, -1, 1], [-2, -3, 2], [1, -2, -2]], "nearest_image_Å": 12.6}, "run_times": ["a rough start in PBEsol or PBEsol+U, an HSE06 relaxation, and the couplings in HSE06 and then in the three other methods, and in PBEsol on a mesh, in VASP (156 atoms): 9,636 s on 32 vCPUs (AMD EPYC).", "a rough start in PBEsol or PBEsol+U and an HSE06 relaxation of the other state, in VASP (156 atoms): 2,956 s on 32 vCPUs (Intel Xeon)."]}